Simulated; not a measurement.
{"formula": "CePt3", "space_group": "Pm-3m", "property": "plasma frequency and Fermi velocity", "method": {"name": "r²SCAN", "program": "The DFT code and BoltzTraP2 26.3.1", "known_error": "In our tests on 28 metals, its plasma frequencies missed the measured ones by 13% in the median and were mostly too high, most of all in the magnets Fe and FeSn, at 1.7 and 2.6 times the measured."}, "notes": ["BoltzTraP2 interpolated the bands from 280 irreducible k-points. The sums over the Fermi surface are at 300 K, without spin–orbit coupling. The plasma frequency is Drude's, unscreened. All electrons are taken to have one mean free path λ, which isn't calculated. Correlations that make electrons heavier are left out.", "Where Ce's 4f states lie at the Fermi level, their correlation can make the real velocity and plasma frequency far lower.", "The remaining notes are on the crystal's structure and ground state.", "r²SCAN leaves the 4f electron of trivalent Ce at the Fermi level, which can make an insulator a metal. A partly filled 4f shell has several states in r²SCAN, and a calculation can end in one that is up to 0.1 eV per atom above the lowest."], "caution": "The crystal's structure or ground state is in some doubt; see the notes after the results.", "values": {"plasma_frequency_eV": 0.83, "rms_fermi_velocity_1e5_m_per_s": 0.98, "resistivity_times_mean_free_path_1e-16_ohm_m2": 86.5}, "structure": {"cell": {"a": 4.146}, "sites": [["Ce", "1a", 0, 0, 0], ["Pt", "3c", 0, 0.5, 0.5]], "relaxed_in": "r²SCAN", "starting_structure": "a calculated one from the Materials Project"}, "ground_state": {"method": "r²SCAN", "program": "dft", "energy_above_hull_meV_per_atom": 0, "magnetic_order": "none"}, "notes_on_the_results": {"notes": ["The remaining notes are on the crystal's structure and ground state.", "Learned potentials relaxed some other structures of this formula and put them higher, and DFT didn't calculate them, so one may still be lower.", "Spin–orbit coupling takes the ground state's density of states at the Fermi level from 0.51 to 0.30 per eV per atom. So large a change may come from a sharp peak, and is then unreliable."]}, "run_times": {"this_property": ["r²SCAN single point with band energies, 5 runs (4 atoms, 686 k-points): from 11 s (bands at 56 k-points) to 20 s (bands at 320 k-points) on 4 vCPUs, summing to 79 s.", "BoltzTraP2, band interpolation and Boltzmann transport, 3 runs (4 atoms, 11 bands): from 13 s (56 irreducible k-points) to 18 s (110 irreducible k-points) on 4 vCPUs (AMD EPYC), summing to 45 s.", "Together these used 8.3 vCPU-minutes."]}}